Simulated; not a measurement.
{"formula": "Ca3Si8P14", "space_group": "P2_1/c", "property": "self-trapping of a carrier as a small polaron", "of": {"carrier": "hole"}, "method": {"name": "r²SCAN supercell at one k-point, searched from several distortions in PBEsol, with the carrier's self-interaction avoided by taking its energy from an orbital of the distorted, neutral cell and its forces from a run with a twentieth of it, and corrected for the cell's size", "program": "VASP 6.6.1, with our DFT code for the permittivities, and pydefect 0.10.1 for the correction", "known_error": "In 34 cases in oxides and halides, of which only three were free holes, it agreed with measurement on whether a carrier traps itself."}, "notes": ["A starting distortion around a single atom was calculated for P, and for no other element.", "The remaining notes are on the crystal's structure and ground state.", "The gap in r²SCAN is typically 20 to 30% too narrow, by our tests."], "structure": {"cell": {"a": 12.176, "b": 13.566, "c": 6.248, "beta": 90.85}, "sites": [["Ca", "2a", 0, 0, 0], ["Ca", "4e", 0.3322, 0.1542, 0.8254], ["Si", "4e", 0.0834, 0.1872, 0.4632], ["Si", "4e", 0.111, 0.6859, 0.0417], ["Si", "4e", 0.3476, 0.5467, 0.8833], ["Si", "4e", 0.3499, 0.6879, 0.3829], ["P", "4e", 0.141, 0.0537, 0.6422], ["P", "4e", 0.1458, 0.1786, 0.129], ["P", "4e", 0.1628, 0.5471, 0.8732], ["P", "4e", 0.167, 0.6736, 0.3871], ["P", "4e", 0.4088, 0.1031, 0.2876], ["P", "4e", 0.4174, 0.5535, 0.2241], ["P", "4e", 0.4244, 0.6795, 0.7165]], "relaxed_in": "r²SCAN", "starting_structure": "a calculated one from the Materials Project"}, "values": {"trapping_energy_eV": 0.0}, "ground_state": {"method": "r²SCAN", "program": "our DFT code", "energy_above_hull_meV_per_atom": 0, "magnetic_order": "none"}, "notes_on_the_results": {"notes": ["The supercell has 100 atoms, and its images lie 12.5 Å apart. In that cell, at one mean-value k-point, away from Γ, VASP relaxed seven starting distortions with PBEsol, in which none bound the hole, and then the likeliest that hadn't stayed localised with r²SCAN. In r²SCAN, at that k-point, the undistorted cell's highest filled orbital is 87% on P and 10% on Si, counting only what lies within spheres about the atoms. The hole's level is the energy of the highest filled orbital of the distorted, neutral cell.", "A localised hole is only metastable, and costs 0.26 eV more than a free one at the valence-band top. So the trapping energy is given as 0. Its level lies 0.07 eV below that edge, and the distortion costs 0.19 eV.", "23% of its orbital is on one P, with 18% in all on two more P, up to 4.8 Å away. The first P's bond to P, of 2.21 Å, shortens by 0.03 Å, its bond to Si, of 2.25 Å, hardly changes, and its 2 bonds to Ca, of 3.11 to 3.45 Å, lengthen by between 0.03 and 0.23 Å. The P moves 0.21 Å relative to those neighbours.", "These energies already include pydefect's correction for the cell's small size, mostly for the ions' polarisation beyond it. It lowers the hole's energy by 0.05 eV and deepens its level by 0.10 eV, but those parts depend on the supercell, and only the totals belong to the crystal. The correction uses a high-frequency permittivity of 9.3 to 10.1 by axis, and a static permittivity of 13.0 to 14.6 by axis."]}, "run_times": {"this_property": ["Our DFT code, r²SCAN single point (50 atoms, 12 k-points): 9 s on 16 vCPUs (AMD EPYC).", "Our DFT code, r²SCAN DFPT Γ-point phonons, permittivity and Born charges with their ground state (50 atoms, 20 k-points, further k-points of its own for the field's response): 7.1 min on 16 vCPUs (AMD EPYC).", "pydefect, finite-size charge corrections, 2 runs: 3 to 4 s each on 4 vCPUs."]}}